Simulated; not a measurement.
{"reaction": "[Ba(H₂O)₉]²⁺ + C₂H₃O₂⁻ ⇌ [Ba(C₂H₃O₂)(H₂O)₈]⁺ + H₂O", "what": "Binding of C₂H₃O₂⁻, to give Ba(II) with 1 × acetate, at a net charge of +1", "ligand": {"name": "acetate", "as_a_neutral_molecule": "C₂H₄O₂", "SMILES_without_its_movable_protons,_and_with_its_donors_numbered": "[O-:1]C(C)=[O:2]"}, "about": "An equilibrium in water at 25 °C and infinite dilution, of the sort that decides what wet etches, cleans and polishes dissolve and keep in solution. A complex here has one central atom, and is given in its lowest form found, with whatever number of bound waters that has. Ions and ligands are crossed to fill series, so many of these species would really precipitate, polymerise or react further, or form too slowly to be seen, and none of that is considered.", "series": ["Binding of C₂H₃O₂⁻, to give M(II) with 1 × acetate, at a net charge of +1", "Binding of L, with a charge of −1, to give Ba(II) with 1 × L, at a net charge of +1", "Binding of C₂H₃O₂⁻, to give Ba(II) with n × acetate, at a net charge of +2 − n"], "method": {"solvent": "There are two models of the water, both inside a continuum. The fuller one gives each solute 12 explicit outer waters, beyond any that are bound to its centre. The other has no outer waters. The continuum has no hydrogen bonds, and hydrates small or highly charged ions too weakly, so without outer waters a reaction that neutralises charge is often too favourable by many powers of ten.", "structures": "The learned potential OrbMol-v2, with a cheap continuum and corrections from DFT, searched the number of bound waters, the donors, the protons' places, the shape and the conformation. The lowest forms were then relaxed in B3LYP-D4 by PySCF, in C-PCM water with SMD's radii, with def2-SVP on H to F, def2-TZVP on heavier atoms (less the main groups' f functions), and diffuse functions on N, chalcogens and halogens. They were ranked by their free energy in ωB97M-V, the main method, less 8 kJ/mol for each bound water, which is our estimate of its gain from outer waters. The lowest was given outer waters, as were any close second and any likely form with one or two more bound waters, which may last only among outer ones. The lowest of those was then taken, by that method and the potential's vibrations, or by DFT's own where those were in doubt. It's used in every method. The model with no outer waters uses the form from which that cluster was begun, which needn't be its own lowest. Except under its clusters, a species is described below as it is with no outer waters.", "outer_waters": "The learned potential searched about 250 arrangements of the outer waters on that form, and B3LYP-D4 relaxed the whole of the likeliest cluster in which the solute keeps its protons and ligands. Its vibrations are from one-sided differences of DFT's forces, less the potential's estimate of their anharmonic error. A solute X has the chemical potential of X(H₂O)₁₂, less that of (H₂O)₁₂ at a twelfth of the liquid's concentration. One minimum so stands for the liquid's many arrangements. Bound waters may come off as it relaxes, which leaves more than 12 outer ones, and those further ones are subtracted at water's own chemical potential. The solute's conformation isn't searched again among the waters, so it may keep an inner hydrogen bond that they would really open. A free ligand, or an ion with only water's ligands, usually has the mean of two or three independent searches. Any CCSD(T) value with outer waters is ωB97M-V's, plus what CCSD(T) changes in the reaction without them, in which each proton is for this counted as H₃O⁺ less H₂O. There is none if a species has another form among the waters.", "free_energies": "All methods share the terms for nuclear motion: a rigid rotor with B3LYP-D4's unscaled harmonic vibrations, from differences of its forces, with Grimme's free-rotor entropy for modes under about 100 cm⁻¹. Small imaginary wavenumbers, which waters' nearly free turns often give, count as real. The terms include the spin's multiplicity and the symmetry number, which for a complex and its clusters is that of its donors on the nearest ideal polyhedron, halved if it's chiral and its ligand isn't. A linear complex has the whole molecule's, if that is larger. Other forms, conformers and orbital degeneracy aren't counted. Solutes are at 1 mol/L, and water is the pure liquid.", "energies": "Final energies are single points by PySCF, in the def2-TZVPD basis with density fitting, in SMD's continuum of water at 25 °C, with SMD18's radii for Br and I and at least 2 Å for each metal. Elements past Kr have def2's scalar-relativistic core potentials, and there is no other relativity, no spin–orbit coupling and no counterpoise correction. The second continuum is C-PCM, with 1.2 times the van der Waals radii (1.32 Å for H, and at least 2.4 Å for metals) and no surface tensions. The values in a vacuum are on the same structures. There most ions with two or more negative charges don't bind their last electrons, which only the basis holds in. Ba's radius in SMD is set to 2.68 Å, from Mantina and colleagues (doi:10.1021/jp8111556), in place of PySCF's default of 2.49 Å.", "water": "With outer waters, a water molecule's chemical potential is the step from (H₂O)₁₂ to (H₂O)₁₃, by the means of about 16 searches of each. Without them, it's that of one molecule in the continuum, at 55.34 mol/L.", "properties": "Charges, spins and Wiberg's bond orders are of ωB97M-V's orbitals in SMD, in intrinsic atomic orbitals that are built on the free atoms' Hartree–Fock orbitals. The frontier levels are that calculation's too, where the lowest empty one is often a diffuse state, and the dipole is about the centre of mass.", "tests": "Of 464 species that were searched again with twice the starts, 13 came out over 14 kJ/mol lower with outer waters, which is 2.5 powers of ten in a constant, and 13 as much higher. The largest fall was 25 kJ/mol. Of 925 searches of outer waters on ions that had several, 1 ended over 25 kJ/mol above their middle one, or the lower of two. Such a stray is left out, but wouldn't be noticed in a complex with a ligand, which nearly always has only one. In 189 reactions with no outer waters, ωB97M-V/def2-QZVPPD was 2.9 kJ/mol from the main method on average (4.2% of their free energies' mean size). In 189 reactions with no outer waters, ωB97M-V by Psi4 was 0.9 kJ/mol from the main method on average (1.3% of their free energies' mean size).", "runs": "The runs below include those on rival forms, whose warnings needn't apply to the forms that are used."}, "results": [{"model": "with 12 outer waters", "equation": "[Ba(H₂O)₉]²⁺ + C₂H₃O₂⁻ ⇌ [Ba(C₂H₃O₂)(H₂O)₈]⁺ + H₂O", "known_error": "Against 553 binding constants that were measured, or follow from measured constants, ωB97M-V's values with 12 outer waters were 2.5 powers of ten off on average (50% of their mean size), with a mean error of +1.8. The other methods' average misses were: PBE0-D3(BJ) 3.3, r²SCAN-D4 2.9, CCSD(T) 2.5 (on 131). Between like-charged cases that differ only in the ion or the ligand, the 2741 changes were off by 67% of their measured mean size, and 92% of the 1754 of a power of ten or more had the right sign. Within one oxidation state, the 2708 changes were off by 67% of their measured mean size, and 92% of the 1736 of a power of ten or more had the right sign. The check of ωB97M-V, whose marks were 2 powers of ten, 50% and 85%, was missed. For the 270 with a ligand that we class, like this one, as binding by one donor, the mean error was +0.3, with a standard deviation of 1.9. For the 137 with this case's charges, the mean error was +1.3, with a standard deviation of 2.0. For the 10 with this ion, the mean error was +0.8, with a standard deviation of 3.5. For the 17 with this ligand, the mean error was +0.6, with a standard deviation of 1.3.", "scatter": "Independent searches of one solute's outer waters scatter by about 6 kJ/mol, which here is a standard deviation of about 1.4 in the value.", "log₁₀ K of binding": {"ωB97M-V": 2.6, "PBE0-D3(BJ)": 4.0, "r²SCAN-D4": 3.4}, "agreement": "The 3 methods agree in sign, and span 1.4, or 54% of ωB97M-V's value. They share the structures and the model of the water, whose errors aren't in that spread."}, {"model": "with no outer waters", "equation": "[Ba(H₂O)₉]²⁺ + C₂H₃O₂⁻ ⇌ [Ba(C₂H₃O₂)(H₂O)₈]⁺ + H₂O", "known_error": "Against 553 binding constants that were measured, or follow from measured constants, ωB97M-V's values with no outer waters were 9.3 powers of ten off on average (185% of their mean size), with a mean error of +9.3. The other methods' average misses were: PBE0-D3(BJ) 10.0, r²SCAN-D4 10.1, LC-ωPBE-D3(BJ) 10.4, CCSD(T) 9.1 (on 188). Between like-charged cases that differ only in the ion or the ligand, the 2741 changes were off by 121% of their measured mean size, and 93% of the 1754 of a power of ten or more had the right sign. Within one oxidation state, the 2708 changes were off by 120% of their measured mean size, and 93% of the 1736 of a power of ten or more had the right sign. The check of ωB97M-V, whose marks were 2 powers of ten, 50% and 85%, was missed. For the 270 with a ligand that we class, like this one, as binding by one donor, the mean error was +6.9, with a standard deviation of 5.1. For the 137 with this case's charges, the mean error was +7.7, with a standard deviation of 4.2. For the 10 with this ion, the mean error was +4.3, with a standard deviation of 5.2. For the 17 with this ligand, the mean error was +5.8, with a standard deviation of 2.4.", "log₁₀ K of binding": {"ωB97M-V": 2.9, "PBE0-D3(BJ)": 3.2, "r²SCAN-D4": 3.7, "LC-ωPBE-D3(BJ)": 2.3}, "agreement": "The 4 methods agree in sign, and span 1.4, or 48% of ωB97M-V's value. They share the structures and the model of the water, whose errors aren't in that spread.", "in_another_continuum": {"ωB97M-V in C-PCM": 5.8}}], "free_energy's_parts_kJ_per_mol": {"ωB97M-V energy in a vacuum": -753.9, "ωB97M-V SMD solvation": 702.5, "B3LYP-D4 nuclear motion, with spin and symmetry": 34.7, "total with no outer waters": -16.7, "ωB97M-V change to the model with outer waters": 1.7, "total with 12 outer waters": -15.0}, "species": [{"species": "[Ba(H₂O)₉]²⁺", "spin": "singlet", "coordination_number": 9, "shape": "tricapped trigonal prismatic", "bonds_to_the_centre": [{"donor": "H₂O", "B3LYP-D4_lengths_Å": [2.837, 2.84, 2.84, 2.843, 2.843, 2.843, 2.853, 2.855, 2.857], "ωB97M-V_bond_orders": [0.04, 0.04, 0.04, 0.04, 0.04, 0.04, 0.04, 0.04, 0.04]}], "ωB97M-V_charges_e": {"Ba": 1.83, "H₂O, on average": 0.02}, "most_positive_proton": {"on": "O", "ωB97M-V_charge_e": 0.421, "B3LYP-D4_bond_length_Å": 0.969}, "ωB97M-V_levels_eV": {"highest filled": -11.929, "lowest empty": 0.195}, "ωB97M-V_dipole_D": 3.7, "ωB97M-V_SMD_solvation_energy_kJ_per_mol": -777.5, "B3LYP-D4_zero_point_energy_kJ_per_mol": 541.3, "B3LYP-D4_symmetric_stretch_of_the_bonds_to_the_centre_cm⁻¹": 205, "symmetry_number": 6, "searched": {"relaxations by the learned potential": 132, "constitutions ranked by DFT": 6, "forms that DFT began to relax": 6}, "other_forms": [{"form": "[Ba(H₂O)₈]²⁺", "spin": "singlet", "shape": "square antiprismatic", "donors": {"H₂O": 8}, "free_energy_above_it_with_no_outer_waters_kJ_per_mol": {"ωB97M-V": -0.6, "PBE0-D3(BJ)": -3.5, "r²SCAN-D4": 1.4, "LC-ωPBE-D3(BJ)": -4.7}}, {"form": "[Ba(H₂O)₇]²⁺", "spin": "singlet", "shape": "capped trigonal prismatic", "donors": {"H₂O": 7}, "free_energy_above_it_with_no_outer_waters_kJ_per_mol": {"ωB97M-V": 2.5, "PBE0-D3(BJ)": -2.9, "r²SCAN-D4": 5.3, "LC-ωPBE-D3(BJ)": -4.9}}], "forms_compared_with_outer_waters": {"about": "Each is from its own search, and as DFT left it. Their free energies are by ωB97M-V and the learned potential's vibrations, and are unsure by about 10 kJ/mol. ", "forms": [{"form": "[Ba(H₂O)₉]²⁺", "spin": "singlet", "shape": "capped square antiprismatic", "donors": {"H₂O": 9}, "free_energy_kJ_per_mol": 0}, {"form": "[Ba(H₂O)₈]²⁺", "spin": "singlet", "shape": "square antiprismatic", "donors": {"H₂O": 8}, "free_energy_kJ_per_mol": 4}]}, "its_clusters_with_outer_waters": [{"hydrogen_bonds_given_to_the_outer_waters": 17, "hydrogen_bonds_taken_from_them": 6, "ωB97M-V_charge_on_them_e": 0.55, "B3LYP-D4_bonds_to_the_centre_Å": {"H₂O": [2.805, 2.842, 2.847, 2.872, 2.889, 2.909, 2.936, 2.967, 2.967]}, "ωB97M-V_chemical_potential_less_that_with_no_outer_waters_kJ_per_mol": 20.3}, {"hydrogen_bonds_given_to_the_outer_waters": 15, "hydrogen_bonds_taken_from_them": 7, "ωB97M-V_charge_on_them_e": 0.37, "B3LYP-D4_bonds_to_the_centre_Å": {"H₂O": [2.824, 2.869, 2.894, 2.898, 2.91, 2.918, 2.924, 2.926, 2.927]}, "ωB97M-V_chemical_potential_less_that_with_no_outer_waters_kJ_per_mol": 21.2}]}, {"species": "C₂H₃O₂⁻", "spin": "singlet", "ωB97M-V_most_negative_donor's_charge_e": -0.8, "ωB97M-V_levels_eV": {"highest filled": -9.431, "lowest empty": 1.207}, "ωB97M-V_dipole_D": 5.56, "ωB97M-V_SMD_solvation_energy_kJ_per_mol": -301.2, "B3LYP-D4_zero_point_energy_kJ_per_mol": 126.5, "symmetry_number": 1, "searched": {"relaxations by the learned potential": 132, "constitutions ranked by DFT": 1, "forms that DFT began to relax": 1}, "its_clusters_with_outer_waters": [{"hydrogen_bonds_given_to_the_outer_waters": 0, "hydrogen_bonds_taken_from_them": 5, "ωB97M-V_charge_on_them_e": -0.38, "ωB97M-V_chemical_potential_less_that_with_no_outer_waters_kJ_per_mol": -10.3}, {"hydrogen_bonds_given_to_the_outer_waters": 0, "hydrogen_bonds_taken_from_them": 6, "ωB97M-V_charge_on_them_e": -0.39, "ωB97M-V_chemical_potential_less_that_with_no_outer_waters_kJ_per_mol": -15.6}, {"hydrogen_bonds_given_to_the_outer_waters": 0, "hydrogen_bonds_taken_from_them": 5, "ωB97M-V_charge_on_them_e": -0.39, "ωB97M-V_chemical_potential_less_that_with_no_outer_waters_kJ_per_mol": -14.6}]}, {"species": "[Ba(C₂H₃O₂)(H₂O)₈]⁺", "spin": "singlet", "coordination_number": 9, "shape": "tricapped trigonal prismatic", "bonds_to_the_centre": [{"donor": "carboxyl O of C₂H₃O₂", "B3LYP-D4_lengths_Å": [2.78], "ωB97M-V_bond_orders": [0.06]}, {"donor": "H₂O", "B3LYP-D4_lengths_Å": [2.838, 2.84, 2.841, 2.848, 2.879, 2.886, 2.891, 2.911], "ωB97M-V_bond_orders": [0.04, 0.04, 0.04, 0.04, 0.04, 0.04, 0.04, 0.03]}], "ωB97M-V_charges_e": {"Ba": 1.82, "C₂H₃O₂": -0.83, "H₂O, on average": 0.0}, "most_positive_proton": {"on": "O", "ωB97M-V_charge_e": 0.422, "B3LYP-D4_bond_length_Å": 0.97}, "ωB97M-V_levels_eV": {"highest filled": -10.027, "lowest empty": 0.276}, "ωB97M-V_dipole_D": 15.38, "ωB97M-V_SMD_solvation_energy_kJ_per_mol": -345.3, "B3LYP-D4_zero_point_energy_kJ_per_mol": 619.3, "symmetry_number": 1, "searched": {"relaxations by the learned potential": 176, "constitutions ranked by DFT": 24, "forms that DFT began to relax": 9}, "other_forms": [{"form": "[Ba(C₂H₃O₂)(H₂O)₆]⁺", "spin": "singlet", "shape": "dodecahedral", "donors": {"carboxyl O of C₂H₃O₂": 2, "H₂O": 6}, "free_energy_above_it_with_no_outer_waters_kJ_per_mol": {"ωB97M-V": -14.3, "PBE0-D3(BJ)": -13.8, "r²SCAN-D4": -7.8, "LC-ωPBE-D3(BJ)": -20.8}}, {"form": "[Ba(C₂H₃O₂)(H₂O)₇]⁺", "spin": "singlet", "shape": "tricapped trigonal prismatic", "donors": {"carboxyl O of C₂H₃O₂": 2, "H₂O": 7}, "free_energy_above_it_with_no_outer_waters_kJ_per_mol": {"ωB97M-V": -6.6, "PBE0-D3(BJ)": -4.3, "r²SCAN-D4": -2.6, "LC-ωPBE-D3(BJ)": -9.3}}], "B3LYP-D4_harmonic_wavenumbers_cm⁻¹": "18 20 23 33 35 42 45 51 56 58 60 63 73 77 82 83 88 93 95 98 112 127 136 146 148 150 153 158 168 169 171 178 183 191 193 198 199 211 213 260 267 273 296 308 314 314 316 448 463 477 507 626 652 660 814 941 1016 1047 1339 1403 1426 1442 1548 1556 1573 1574 1575 1576 1579 1598 1610 3040 3120 3154 3374 3419 3684 3766 3768 3770 3771 3771 3820 3821 3827 3846 3847 3849 3849 3851", "B3LYP-D4_atoms_Å": "Ba 0.000 0.000 0.000; O -3.649 -0.458 -1.238; C -3.671 0.445 -0.336; C -5.019 1.039 0.025; O -2.633 0.859 0.249; H -5.719 0.232 0.295; H -5.436 1.547 -0.860; H -4.941 1.755 0.853; O 1.740 -2.287 0.465; O -1.310 0.107 -2.575; O -0.600 -1.143 2.531; O 0.703 2.514 -1.115; O 1.775 -0.581 -2.140; O 2.593 0.309 1.228; O -0.154 2.083 1.936; O -1.750 -2.258 -0.354; H 2.103 -2.778 -0.288; H 1.558 -2.961 1.139; H -2.212 -0.138 -2.253; H -1.095 -0.552 -3.251; H -0.130 -0.901 3.344; H -0.783 -2.090 2.623; H 0.407 3.319 -0.662; H 0.560 2.695 -2.057; H 1.632 -0.229 -3.032; H 2.738 -0.626 -2.042; H 3.333 0.809 0.852; H 2.818 -0.630 1.090; H -0.980 2.219 2.425; H 0.546 2.223 2.592; H -1.537 -2.934 -1.016; H -2.514 -1.759 -0.733", "forms_compared_with_outer_waters": {"about": "Each is from its own search, and as DFT left it. Their free energies are by ωB97M-V and the learned potential's vibrations, and are unsure by about 10 kJ/mol. ", "forms": [{"form": "[Ba(C₂H₃O₂)(H₂O)₈]⁺", "spin": "singlet", "shape": "capped square antiprismatic", "donors": {"carboxyl O of C₂H₃O₂": 1, "H₂O": 8}, "free_energy_kJ_per_mol": 0}, {"form": "[Ba(C₂H₃O₂)(H₂O)₆]⁺", "spin": "singlet", "shape": "dodecahedral", "donors": {"carboxyl O of C₂H₃O₂": 2, "H₂O": 6}, "free_energy_kJ_per_mol": 19}]}, "its_clusters_with_outer_waters": [{"hydrogen_bonds_given_to_the_outer_waters": 14, "hydrogen_bonds_taken_from_them": 8, "ωB97M-V_charge_on_them_e": 0.23, "B3LYP-D4_bonds_to_the_centre_Å": {"carboxyl O of C₂H₃O₂": [2.796], "H₂O": [2.818, 2.882, 2.898, 2.907, 2.932, 2.936, 2.948, 2.972]}, "ωB97M-V_chemical_potential_less_that_with_no_outer_waters_kJ_per_mol": -0.1}], "the_first_cluster's_B3LYP-D4_atoms_Å": "Ba 0.000 0.000 0.000; O -3.461 -0.490 -1.874; C -3.639 0.327 -0.918; C -5.010 0.943 -0.722; O -2.711 0.670 -0.126; H -5.259 0.990 0.348; H -5.785 0.391 -1.269; H -4.981 1.979 -1.100; O 1.257 -2.674 0.319; O -0.901 -0.064 -2.806; O -0.125 -0.899 2.736; O -0.219 2.587 -1.097; O 2.165 -0.467 -1.884; O 2.624 0.660 1.129; O -0.193 2.143 1.998; O -1.756 -2.245 -0.526; H 0.930 -3.213 -0.436; H 0.882 -3.107 1.118; H -1.852 -0.260 -2.632; H -0.510 -0.850 -3.241; H 0.552 -0.405 3.251; H 0.062 -1.857 2.848; H 0.249 3.310 -0.629; H -0.043 2.701 -2.052; H 2.496 0.375 -2.275; H 2.910 -0.848 -1.374; H 2.974 1.442 0.638; H 3.197 -0.094 0.872; H -1.154 2.140 2.231; H 0.291 1.863 2.798; H -1.283 -2.919 -1.061; H -2.408 -1.808 -1.118; O 0.027 -3.890 -1.848; H 0.351 -3.356 -2.616; H 0.035 -4.818 -2.127; O -0.055 -3.641 2.557; H 0.096 -4.344 3.205; H -1.035 -3.608 2.386; O -2.647 -3.160 1.906; H -2.809 -2.351 2.437; H -2.407 -2.827 1.008; O -2.732 -0.728 3.423; H -2.862 -0.872 4.372; H -1.749 -0.740 3.284; O 0.218 2.177 -3.805; H -0.185 2.549 -4.603; H -0.279 1.346 -3.586; O 3.353 2.856 -0.350; H 4.255 3.207 -0.322; H 3.180 2.626 -1.295; O 1.728 0.891 3.663; H 2.368 0.951 4.387; H 2.246 0.839 2.820; O 2.783 2.003 -2.910; H 3.446 2.096 -3.610; H 1.904 2.151 -3.340; O 0.862 -2.051 -3.633; H 1.475 -1.503 -3.074; H 1.302 -2.176 -4.487; O 3.738 -1.667 0.094; H 4.502 -2.255 0.182; H 2.928 -2.217 0.250; O -2.914 1.851 2.296; H -2.953 1.027 2.830; H -2.960 1.507 1.367; O 1.152 4.218 0.724; H 1.988 3.794 0.430; H 0.708 3.546 1.291"}], "run_times": ["a search by a learned potential (OrbMol-v2, with a cheap continuum), with single points and forces by B3LYP-D4 in C-PCM water in PySCF, 2 runs (31 to 35 atoms): 397 to 900 s each on 8 vCPUs (Intel Xeon).", "relaxation of the likeliest forms by B3LYP-D4 in C-PCM water, in PySCF (31 atoms): 2,583 s on 8 vCPUs (AMD EPYC).", "a search by a learned potential (OrbMol-v2, with a cheap continuum), with single points by B3LYP-D4 in C-PCM water in PySCF, 2 runs (3 to 7 atoms): 18 to 34 s each on 8 vCPUs (AMD EPYC, Intel Xeon).", "relaxation of the likeliest forms by B3LYP-D4 in C-PCM water, in PySCF, 2 runs (3 to 7 atoms): 17 to 29 s each on 4 vCPUs (AMD EPYC).", "vibrations by B3LYP-D4 in C-PCM water, in PySCF, 2 runs (3 to 7 atoms): 5 to 31 s each on 4 vCPUs (AMD EPYC).", "def2-TZVPD single points in PySCF, in four functionals in SMD water, and in ωB97M-V also in C-PCM and a vacuum, 9 runs (3 to 31 atoms): 11 to 1,645 s each on 4 vCPUs (AMD EPYC, Intel Xeon).", "vibrations by B3LYP-D4 in C-PCM water, in PySCF, 6 runs (22 to 32 atoms): 326 to 1,807 s each on 16 vCPUs (AMD EPYC).", "a search of outer waters by a learned potential (OrbMol-v2, with a cheap continuum), 9 runs (43 to 68 atoms): 577 to 1,638 s each on 32 vCPUs (AMD EPYC, Intel Xeon).", "relaxation with outer waters by B3LYP-D4 in C-PCM water, in PySCF, 8 runs (43 to 64 atoms): 378 to 1,693 s each on 16 vCPUs (AMD EPYC, Intel Xeon).", "def2-TZVPD single points in PySCF, in three functionals in SMD water, 6 runs (61 to 68 atoms): 760 to 1,571 s each on 32 vCPUs (AMD EPYC, Intel Xeon).", "vibrations with outer waters by B3LYP-D4 in C-PCM water, in PySCF, 13 runs (43 to 68 atoms): 1,061 to 7,982 s each on 32 vCPUs (AMD EPYC, Intel Xeon).", "def2-TZVPD single points in PySCF, in three functionals in SMD water, 3 runs (43 atoms): 897 to 1,159 s each on 8 vCPUs (AMD EPYC).", "relaxation of the likeliest forms by B3LYP-D4 in C-PCM water, in PySCF (32 atoms): 2,074 s on 16 vCPUs (AMD EPYC).", "def2-TZVPD single points in PySCF, in four functionals in SMD water, and in ωB97M-V also in C-PCM and a vacuum (32 atoms): 1,104 s on 8 vCPUs (Intel Xeon).", "relaxation with outer waters by B3LYP-D4 in C-PCM water, in PySCF (68 atoms): 1,538 s on 32 vCPUs (AMD EPYC)."]}